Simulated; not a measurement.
{"step": "Ta(NH2)I5* → Ta(NH)I5* + H*", "face": "ε-TaN(10-11)", "about": "Part of a network of reactions for the thermal atomic layer deposition of TaN on itself. The slab was cut from the crystal at rev-vdW-DF2's lattice (a = 5.210, c = 2.913 Å), and is 9.2 Å thick, with its lowest 58% of atoms held and N outermost. In rev-vdW-DF2 it had the lowest surface energy of 12 endings with the film's own formula, of 4 low-index faces that aren't polar, each in its smallest cell. In rev-vdW-DF2's tests of this slab with Cl, CO and an adatom, a finer k-mesh than the energies' moved an energy of adsorption by up to 0.02 eV (0.7%), a wider cell (where the site was the same) by 0.006 eV (0.3%), and more held layers by 0.03 eV (1.1%), where the percentages are of those energies' mean size. Vibrations are taken on a rigid slab, so by the reduced mass the stretch of a bond to one of its N, other than H's, can be a quarter or more too low. The film is taken to be this form of the crystal, though it may grow in another, or be amorphous.", "method": "Plane-wave PAW DFT in our DFT code. rev-vdW-DF2 made the structures and vibrations, from starts that learned potentials proposed, and r²SCAN+rVV10, optB88-vdW and RPBE are single points on those structures. optB88-vdW is close kin to rev-vdW-DF2, so their agreement shows little, and RPBE has no dispersion, so it binds large fragments too weakly. A star marks what is adsorbed. Each fragment is alone in its cell on a clean face, where a film that grows is crowded and rough. Energies are electronic, with no zero-point energy unless they say so. The slab is Ta48N48, with its lowest 56 atoms held, in a cell of 1.12 nm² by 27.5 Å, with a dipole correction. Its k-mesh is 2×2 shifted for structures and 3×3 shifted for energies, which are extrapolated from a Gaussian smearing of 0.2 eV. Each energy had a search for lower electronic states. rev-vdW-DF2's also tested for a magnet, and the other methods have spin only where it found one. Wavenumbers are with the slab held still, so by the reduced mass the stretch of a bond to one of its atoms is too low, by up to about half where that atom is much the lighter. Reactants and products are each at their lowest found, and apart, from runs that aren't among those timed here. Atoms count as bonded within 1.22 times the sum of their covalent radii plus 0.1 Å, and hollows of different stacking aren't told apart.", "search": "The learned potential PET-MAD began 36 scans and 80 guesses with the bonds half made, and refined the lowest. Another learned potential climbed from 32 copies of the lowest tops. DFT tried 2 of the lowest paths, and a lower one may exist. Moves between sites and conformers are taken to be faster than the step. One calculator jumped between all these structures, which is the likely cause of any warning on its trajectory's energy.", "known_errors": ["Against 15 barriers of small molecules on Ru, Rh, Ir and NiAl, derived from measurements (three are those of functionals that match molecular beams, one of them RPBE), the mean absolute error was 0.41 eV (46% of the mean size) in rev-vdW-DF2, 0.50 (55%) in r²SCAN+rVV10, 0.35 (39%) in optB88-vdW and 0.16 (18%) in RPBE. On average rev-vdW-DF2 put the 7 from the gas 0.56 eV (77%) too low, the 5 splittings on the surface 0.29 eV (31%) too low and the 3 recombinations 0.28 eV (22%) too high. In rev-vdW-DF2, 29 differences between them of over 0.2 eV (0.87 on average) were 58% off, and 86% had the right sign. So rev-vdW-DF2 missed our pass mark (0.2 eV and 25%, with differences under 50% off and 85% right in sign). RPBE met it. Trends between faces are barely tested. No measured case had a halogen, a precursor or a large ligand, or was on Mo or a silicide.", "In all 26 whole reactions that were checked against tabulated enthalpies (of metal halides, carbonyls and RuO₄), all four methods put the way from the gaseous precursor to the film too far uphill, by a mean 1.6 to 1.9 eV a molecule (47% to 57% of the mean size). Their spread doesn't show this error, and how it's shared among the steps is unknown.", "A random 162 steps were searched again on PET-MAD alone, about three times as hard and from another seed. In rev-vdW-DF2 its top was over 0.1 eV lower (about 14% of a typical barrier) in 24, and that much higher in 11. Only 10 of the lower ones were converged saddles that lead to the products, and those were at most 0.5 eV lower.", "As a test of the program alone, VASP made r²SCAN+rVV10 single points on the same structures for 1099 steps of smaller fragments without spin. Its barriers differed from our DFT code's by a mean 0.004 eV (0.6% of their mean size), and by at most 0.03."], "outcome": "On the lowest proposed path DFT couldn't converge this step's saddle, so the barrier is only an estimate, which may be too high or too low. The top is no stationary point: DFT relaxed it with its reacting coordinates held where PET-MAD's path was highest, and with springs on any other bond within the adsorbate that was about to part. ", "reaction_energy_eV": {"rev-vdW-DF2": -0.78, "r²SCAN+rVV10": -0.75, "optB88-vdW": -0.77, "RPBE": -0.22, "range": "0.56 eV, 89% of their mean size (0.03 eV without RPBE)", "signs": "agree"}, "in_rev-vdW-DF2": {"apart": {"Ta(NH2)I5*": "I to 3 Ta; I to 1 Ta; I to 2 Ta", "Ta(NH)I5*": "Ta to 1 Ta; I to 1 Ta (×2); I to 3 Ta; N to 2 Ta", "H*": "H to 2 Ta"}, "at_the_top": {"bonds_to_the_slab_Å": {"I2–Ta(s)": [2.83, 3.07], "I4–Ta(s)": [2.81, 3.17, 3.4], "I5–Ta(s)": [2.92]}, "own_bonds_Å": {"Ta1–I2": 3.37, "Ta1–I3": 2.68, "Ta1–I4": 3.21, "Ta1–I5": 2.91, "Ta1–I6": 2.68, "Ta1–N7": 1.88, "N7–H8": 1.02, "N7–H9": 1.22}, "bader_charge_e": -0.9, "bader_charges_e": {"Ta1": 1.73, "I2": -0.47, "I3": -0.4, "I4": -0.48, "I5": -0.5, "I6": -0.41, "N7": -1.23, "H8": 0.4, "H9": 0.46}, "work_function_eV": {"clean": 4.28, "with_it": 4.62}, "d_band_centre_of_the_bonded_atoms_when_clean_eV": 0.91, "moment_of_the_cell_μB": 0.86, "largest_move_of_a_slab_atom_Å": 0.11, "wavenumbers_cm-1": "775i 13i 19 22 27 39 46 49 55 58 67 75 84 99 114 127 130 174 186 206 375 443 689 785 1094 1426 3421", "structure_Å": "Ta1 0.00 0.00 3.28; I2 -2.63 -1.21 1.57; I3 1.71 0.91 5.14; I4 2.35 1.33 1.55; I5 1.36 -2.36 2.26; I6 -1.59 -1.11 5.14; N7 -0.88 1.55 2.67; H8 -1.19 2.38 3.17; H9 -1.12 1.65 1.48; Ta(s) -1.76 -2.12 -1.23; Ta(s) -3.10 0.62 -0.53; Ta(s) 3.59 0.48 -1.24; Ta(s) 0.13 0.52 -0.90; Ta(s) 2.31 3.21 -0.54; Ta(s) 2.33 -2.09 -0.48"}}, "doubts": ["Some of these results are doubtful; see the notes after them."], "notes_on_the_results": {"doubts": ["Ta(NH)I5* has a moment in r²SCAN+rVV10 that differs from rev-vdW-DF2's by over 2 μB, so that energy may include the slab's own magnetism.", "Ta(NH)I5* has a pose 0.37 eV lower in rev-vdW-DF2 that counts as broken, though its Ta–I distance is only 3.72 Å, so its energy depends on where a bond is taken to end."]}, "run_times": ["a search for a fragment's poses with the learned potential PET-MAD (105 atoms): 875 s on 16 vCPUs (AMD EPYC).", "a search for a step's saddles with the learned potential PET-MAD (105 atoms): 4,668 s on 16 vCPUs (AMD EPYC).", "rev-vdW-DF2 search for a saddle and its ends in our DFT code, with the learned potential PET-MAD choosing the steps (105 atoms): 31,281 s on 16 vCPUs (Intel Xeon).", "rev-vdW-DF2 relaxation of a slab in our DFT code (96 atoms): 72 s on 16 vCPUs (AMD EPYC).", "rev-vdW-DF2 single point on a slab in our DFT code, with a search for lower electronic states, 2 runs (96 atoms): 88 to 674 s each on 16 vCPUs (AMD EPYC, Intel Xeon).", "r²SCAN+rVV10 single point on a slab in our DFT code, with a search for lower electronic states (96 atoms): 280 s on 16 vCPUs (AMD EPYC).", "optB88-vdW single point on a slab in our DFT code, with a search for lower electronic states (96 atoms): 127 s on 16 vCPUs (Intel Xeon).", "RPBE single point on a slab in our DFT code, with a search for lower electronic states (96 atoms): 103 s on 16 vCPUs (Intel Xeon).", "searches for saddles and their ends with a learned potential, and not DFT (105 atoms): 55 s on one shared H100.", "rev-vdW-DF2 single point on a slab in our DFT code, with a search for lower electronic states (105 atoms): 454 s on 32 vCPUs (Intel Xeon).", "r²SCAN+rVV10 single point on a slab in our DFT code, with a search for lower electronic states (105 atoms): 1,386 s on 32 vCPUs (AMD EPYC).", "optB88-vdW single point on a slab in our DFT code, with a search for lower electronic states (105 atoms): 466 s on 32 vCPUs (Intel Xeon).", "RPBE single point on a slab in our DFT code, with a search for lower electronic states (105 atoms): 300 s on 32 vCPUs (AMD EPYC).", "rev-vdW-DF2 force constants of an adsorbate by finite differences in our DFT code, 2 runs (105 atoms): 1,174 to 1,946 s each on 16 vCPUs (AMD EPYC)."]}